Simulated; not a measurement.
{"formula": "TlTbS2", "space_group": "R-3m", "property": "surface energy and band edges", "of": {"face": "(1 0 -1 4)", "termination": "S, with TlTb at 0.19 Å beneath it as cut"}, "method": {"name": "r²SCAN+rVV10 on a slab, with HSE06 for the band edges that are marked so", "program": "our DFT code", "known_error": "In our tests on ten faces, ionisation energies were on average 0.4 eV off in HSE06 and 0.8 in r²SCAN, and up to 1.1 and 1.7 too low (MgO), and seven faces' affinities 0.3 and 0.4 eV off on average, and up to 0.9 and 1.2; the surface energy is untested."}, "notes": ["The cut breaks 5.7 Tb–S (2.76 Å) and 5.7 Tl–S (3.21 Å) bonds per nm², for the two new faces together.", "The band edges leave out the 4f levels of Tb, which may really lie in the gap and set the ionisation energy or the affinity.", "The slab is bare and stoichiometric. A learned potential (PET-OMat) chose its cut and starting positions, from which r²SCAN+rVV10 relaxed it, with its middle held. A reconstruction may have been missed.", "The remaining notes are on the crystal's structure and ground state.", "Tb is calculated as trivalent, with its 4f electrons held in the core, so their moment and levels are left out. Its PAW file is pslibrary's, regenerated with an added f projector that was set by agreement with VASP.", "The gap in r²SCAN+rVV10 is typically 20 to 30% too narrow, by our tests.", "With spin–orbit coupling a gap in r²SCAN+rVV10 is usually too narrow, so it needn't be nearer the real one than the gap without.", "The ground state's values with spin–orbit coupling are our DFT code's without it, plus the changes that VASP finds in r²SCAN, since our DFT code can't add it with our PAW files that hold 4f electrons in the core."], "caution": "The crystal's structure or ground state is in some doubt; see the notes after the results.", "structure": {"cell": {"a": 4.006, "c": 22.365}, "sites": [["Tl", "3a", 0, 0, 0], ["Tb", "3b", 0, 0, 0.5], ["S", "6c", 0, 0, 0.2337]], "relaxed_in": "r²SCAN+rVV10", "starting_structure": "a calculated one from the Materials Project", "slab": {"atoms": 28, "thickness_A": 20.6, "surface_cell": {"a": 4.01, "b": 8.77, "gamma": 90.0}}}, "values": {"surface_energy_J_per_m2": 0.57, "ionisation_energy_eV": 4.37, "electron_affinity_eV": 2.58, "ionisation_energy_hse06_eV": 4.48, "electron_affinity_hse06_eV": 2.36, "gap_at_face_eV": 1.78, "tensile_surface_stress_averaged_over_directions_N_per_m": 0.5, "outer_atoms_move_out_from_slab_middle_A": {"S": -0.1}}, "ground_state": {"method": "r²SCAN+rVV10", "program": "our DFT code", "energy_above_hull_meV_per_atom": 0, "magnetic_order_without_4f_moments": "none"}, "notes_on_the_results": {"notes": ["The values leave out spin–orbit coupling, which takes the crystal's gap from 1.78 to 1.67 eV, and can move both band edges.", "The remaining notes are on the crystal's structure and ground state.", "The ground state's band edges weren't searched for again with spin–orbit coupling, so its gap with that may be too wide."]}, "run_times": {"this_property": ["The learned potential PET-OMat, first guess at the structure, which DFT may not use (4 atoms): 8 s on 4 vCPUs (Intel Xeon).", "The learned potential PET-OMat, screening and relaxations of candidate slabs, 3 runs (at most 128 atoms): from 32 s (1 face) to 3.0 min (13 faces) on 16 vCPUs (AMD EPYC), summing to 4.4 min.", "Our DFT code, r²SCAN+rVV10 relaxation in a fixed cell, 6 runs (cell with vacuum): from 19 s (16 atoms, 12 k-points, 5 steps) to 41 s (40 atoms, 8 k-points, 6 steps) on 16 vCPUs (Intel Xeon), summing to 2.6 min.", "Our DFT code, r²SCAN+rVV10 single point, 8 runs: from 5 s (4 atoms, 135 k-points) to 33 s (28 atoms, 3 k-points, cell with vacuum) on 4 vCPUs (Intel Xeon), summing to 2.1 min.", "Our DFT code, r²SCAN+rVV10 single point, 4 runs (cell with vacuum): from 10 s (28 atoms, 10 k-points) to 34 s (40 atoms, 10 k-points) on 16 vCPUs, summing to 72 s.", "Our DFT code, r²SCAN+rVV10 single point with band energies, 3 runs (cell with vacuum): from 22 s (24 atoms, 15 k-points, bands at 26 k-points) to 38 s (28 atoms, 15 k-points, bands at 26 k-points) on 16 vCPUs, summing to 96 s.", "Our DFT code, r²SCAN+rVV10 single point with band energies, 2 runs (4 atoms, bands at 1 k-point): 5 s (100 k-points) and 5 s (75 k-points) on 4 vCPUs (Intel Xeon).", "Our DFT code, HSE06 single point with band energies, 2 runs (4 atoms, 100 k-points): 18 s (bands at 1 k-point) and 29 s (bands at 4 k-points) on 16 vCPUs (AMD EPYC).", "Our DFT code, HSE06 single point, 3 runs (cell with vacuum): from 82 s (16 atoms, 6 k-points) to 7.1 min (28 atoms, 3 k-points) on 16 vCPUs (Intel Xeon), summing to 11 min.", "Together these used 5.9 vCPU-hours.", "These runs were for 3 cuts of its faces together."]}}